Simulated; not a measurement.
{"formula": "La3O4Te", "space_group": "P4/mmm", "property": "relaxed structure and formation energy", "method": {"name": "r²SCAN", "program": "dft", "known_error": "On oxides and halides in our tests, it missed measured formation enthalpies by 0.07 eV per atom and volumes by 1% on average. Its competing phases and elements may have used any of our builds. Put on one zero, their energies agreed within 0.13 meV per atom in nine of ten, but about one magnetic run in fifty ended in another state."}, "notes": ["A learned potential took the relaxation's first steps, and DFT finished it. No distortion of lower symmetry was looked for, except any that an order of spins or orbitals brings, so the crystal may be unstable against one.", "The values with spin–orbit coupling rest on a further run, with no atom moved. All the others leave it out.", "The hull is built from a list of measured and predicted phases of these elements, in the same method. Most of those were relaxed by a learned potential and then loosely by DFT, which in a few left the potential's cell as it was.", "The states at the Fermi level are averaged over about 0.1 eV.", "A label such as La1 counts that element's sites, in the structure's order.", "The formation energy is relative to double hcp La, O₂ molecules and trigonal Te.", "Our list of phases has no other structure of this formula, so none was compared."], "values": {"formation_energy_eV_per_atom": -3.25, "energy_above_hull_meV_per_atom": 102, "cohesive_energy_eV_per_atom": 6.43, "band_gap_eV": 0.0, "states_at_fermi_level_per_eV_per_atom": 0.33, "unenhanced_sommerfeld_coefficient_mJ_per_K2_per_mol_of_atoms": 0.77, "density_g_per_cm3": 5.97, "volume_Å3_per_atom": 21.17, "magnetic_order": "none", "formation_energy_with_spin_orbit_eV_per_atom": -3.257, "band_gap_with_spin_orbit_eV": 0.0, "states_at_fermi_level_with_spin_orbit_per_eV_per_atom": 0.3, "dimensions_of_bonding": 3, "is_polar": false, "nearest_neighbours_Å": {"La–O": 2.3, "La–Te": 3.84}, "neighbours": {"La1": "8 O at 2.53 Å [LaO₈ cube]", "La2": "4 O at 2.30 Å, 4 Te at 3.84 Å and 4 La at 3.85 Å [LaO₄Te₄ square antiprism]", "O": "4 La (2 at 2.30 and 2 at 2.53 Å)", "Te": "8 La at 3.84 Å"}, "lowest_mixture_of_other_formulas": [{"formula": "La2O2Te", "space_group": "I4/mmm", "share_of_atoms": 0.547, "formation_energy_eV_per_atom": -3.302, "structure_is_from": "the Materials Project"}, {"formula": "La6TeO12", "space_group": "R-3", "share_of_atoms": 0.297, "formation_energy_eV_per_atom": -3.271, "structure_is_by_analogy": true}, {"formula": "La2O3", "space_group": "P-3m1", "share_of_atoms": 0.156, "formation_energy_eV_per_atom": -3.683, "structure_is_from": "the Materials Project"}], "energy_above_that_mixture_meV_per_atom": 102}, "structure": {"cell": {"a": 4.09, "c": 10.124}, "sites": [["La", "1a", 0, 0, 0], ["La", "2h", 0.5, 0.5, 0.2504], ["O", "4i", 0, 0.5, 0.1469], ["Te", "1b", 0, 0, 0.5]], "relaxed_in": "r²SCAN", "before_relaxation": {"source": "a calculated one from the Alexandria database", "space_group": "P4/mmm", "cell": {"a": 4.095, "c": 10.167}, "sites": [["La", "1a", 0, 0, 0], ["La", "2h", 0.5, 0.5, 0.2508], ["O", "4i", 0, 0.5, 0.1469], ["Te", "1b", 0, 0, 0.5]]}}, "notes_on_the_results": {"notes": ["Through its 8 O, La1 shares edges with 12 La. Through its 4 O and 4 Te, La2 shares faces with 5 La, edges with 8 La, and corners with 8 La.", "Weak moments appear on a coarse mesh of k-points, but not on the finest."]}, "run_times": {"relaxation_and_ground_state": ["The learned potential PET-MAD, first guess at the structure, which DFT may not use (8 atoms): 10 s on 4 vCPUs (Intel Xeon).", "r²SCAN single point, 17 runs: from 6 s (8 atoms, 100 k-points, light settings) to 25 s (8 atoms, 576 k-points, spin-polarised) on 4 vCPUs, summing to 3.8 min.", "r²SCAN single point, 7 runs (spin-polarised): from 11 s (32 atoms, 32 k-points, light settings) to 64 s (32 atoms, 180 k-points) on 16 vCPUs, summing to 3.6 min.", "r²SCAN relaxation, 2 runs (8 atoms, 256 k-points, spin-polarised, 5 steps): 10 to 13 s each on 16 vCPUs.", "r²SCAN single point with band energies (8 atoms, 256 k-points, bands at 148 k-points): 7 s on 16 vCPUs (AMD EPYC).", "r²SCAN single point with density of states (8 atoms, 147 k-points, 1,176-point k-mesh for the density of states): 13 s on 4 vCPUs (AMD EPYC).", "r²SCAN+SOC single point with density of states (8 atoms, 147 k-points, 1,176-point k-mesh for the density of states): 19 s on 16 vCPUs (AMD EPYC).", "Together these used 88 vCPU-minutes."]}}